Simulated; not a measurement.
{"formula": "TiN", "space_group": "Fm-3m", "property": "dilute substitutional solute", "of": {"solute": "S"}, "method": {"name": "r²SCAN supercell, relaxed in a fixed cell and corrected for its strain", "program": "dft", "known_error": "In pure non-magnetic metals, plain r²SCAN missed 22 measured heats of solution by 0.13 eV on average and up to 0.5, 32 changes of volume by 0.6 Å³ and up to 3.8, with transition metals' the worst, and 18 bindings with a vacancy by 0.07 eV and up to 0.2, and all three heats at saturation were 0.3 to 0.7 eV too high; no compound was checked."}, "notes": ["One atom of S took the place of one of N or Ti in a supercell of 72 atoms that repeats every 9.5 Å, and the atoms were relaxed in the fixed cell. Each of two unlike sites was calculated.", "No site between the atoms was calculated. Each relaxation kept its starting symmetry, so a lower form with less would have been missed. Zero-point motion and the entropy of vibrations are left out."], "caution": "Some of these results are doubtful; see the notes after them.", "values": {"replaces": "N", "heat_of_solution_from_its_element_eV": 0.24, "chemical_potential_of_the_replaced_atom_for_that_heat_from_its_element_eV": -2.92, "heat_of_solution_at_saturation_eV": 2.58, "change_of_volume_Å3_per_solute_atom": 11.2, "strongest_binding_with_a_neighbouring_vacancy_that_is_not_rare_at_that_chemical_potential_eV": 0.04, "that_vacancy_is_of": "N"}, "structure": {"cell": {"a": 4.232}, "sites": [["Ti", "4a", 0, 0, 0], ["N", "4b", 0.5, 0.5, 0.5]], "relaxed_in": "r²SCAN", "starting_structure": "a measured one from the Crystallography Open Database"}, "ground_state": {"method": "r²SCAN", "program": "dft", "energy_above_hull_meV_per_atom": 0, "magnetic_order": "none"}, "notes_on_the_results": {"notes": ["Its heat of solution on N is 0.24 eV, counted from orthorhombic S₈ (space group Fddd). That is for the growth of the host that favours the solute most, with a chemical potential, counted from the element at 0 K, of −2.92 eV for N, in equilibrium with solid Ti₆N₅ from Alexandria. It would be 6.99 eV on Ti, in the growth that favours each. So those differences aren't site preferences. In a growth in which the host is poorest in N, the S prefers the site of N to that of Ti by 8.63 eV. In a growth in which the host is poorest in Ti, the S prefers the site of N to that of Ti by 4.85 eV. At saturation the heat on N is 2.58 eV, with chemical potentials, counted from the elements at 0 K, of −2.34 eV for S and −2.92 eV for N, in equilibrium with solid TiS from the Materials Project. The higher that is, the less dissolves.", "Relaxing moves the nearest atoms: 6 Ti by 0.20 Å outwards on average. By the cell's stress and the host's bulk modulus, each atom of S would swell the crystal by 11.2 Å³, or 118% of a mean atom's volume. For the fixed cell's strain, 0.11 eV has been taken off its energy there. For so large a misfit, larger cells changed the heats by up to 0.2 eV in our tests. No moment was put on the solute.", "Its binding energy with a vacancy of N at 2.99 Å is 0.04 eV, so they attract. There the S, which is on N, moves 0.04 Å towards the empty site. With other neighbours it is 1.10 eV for Ti at 2.12 Å. Each is counted from the solute and the vacancy in cells of their own, with every cell corrected for its strain. A lone vacancy takes 0.13 eV on N and 2.06 eV on Ti, in the growth for which the heat of solution is given. A kind that takes over 0.3 eV more than the cheapest is rare, and its binding doesn't count."]}, "run_times": {"this_property": ["Choice of a supercell: 6 s on 16 vCPUs (Intel Xeon).", "r²SCAN single point, 3 runs (2 atoms, 7,776 k-points): 40 to 46 s each on 4 vCPUs (Intel Xeon), summing to 2.1 min.", "r²SCAN single point, 12 runs: from 24 s (71 atoms, 3×3×3 k-mesh, spin-polarised) to 4.4 min (71 atoms, 6×6×6 k-mesh) on 16 vCPUs, summing to 19 min.", "r²SCAN relaxation in a fixed cell, 12 runs (3×3×3 k-mesh): from 18 s (72 atoms, 4 steps) to 1.7 min (71 atoms, 7 steps) on 16 vCPUs (AMD EPYC), summing to 8.9 min.", "Together these used 7.5 vCPU-hours.", "Its runs, timed or not, include those on the perfect crystal, but not any shared ones behind its elements' energies and its competing phases."]}}